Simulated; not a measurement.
{"formula": "LaSnO", "space_group": "P4/nmm", "property": "relaxed structure and formation energy", "method": {"name": "r²SCAN", "program": "dft", "known_error": "On oxides and halides in our tests, it missed measured formation enthalpies by 0.07 eV per atom and volumes by 1% on average. Its competing phases and elements may have used any of our builds. Put on one zero, their energies agreed within 0.13 meV per atom in nine of ten, but about one magnetic run in fifty ended in another state."}, "notes": ["A learned potential took the relaxation's first steps, and DFT finished it. No distortion of lower symmetry was looked for, except any that an order of spins or orbitals brings, so the crystal may be unstable against one.", "The values with spin–orbit coupling rest on a further run, with no atom moved. All the others leave it out.", "The hull is built from a list of measured and predicted phases of these elements, in the same method. Most of those were relaxed by a learned potential and then loosely by DFT, which in a few left the potential's cell as it was.", "The states at the Fermi level are averaged over about 0.1 eV.", "The formation energy is relative to double hcp La, grey Sn and O₂ molecules.", "Our list of phases has no other structure of this formula, so none was compared."], "structure": {"origin_choice": 2, "cell": {"a": 4.091, "c": 8.41}, "sites": [["La", "2c", 0.25, 0.25, 0.1432], ["Sn", "2c", 0.25, 0.25, 0.5702], ["O", "2a", 0.75, 0.25, 0]], "relaxed_in": "r²SCAN", "before_relaxation": {"source": "a calculated one from the Alexandria database", "space_group": "P4/nmm", "origin_choice": 2, "cell": {"a": 4.128, "c": 8.364}, "sites": [["La", "2c", 0.25, 0.25, 0.142], ["Sn", "2c", 0.25, 0.25, 0.5693], ["O", "2a", 0.75, 0.25, 0]]}}, "values": {"formation_energy_eV_per_atom": -2.359, "energy_above_hull_meV_per_atom": 0, "cohesive_energy_eV_per_atom": 5.7, "band_gap_eV": 0.0, "states_at_fermi_level_per_eV_per_atom": 0.21, "unenhanced_sommerfeld_coefficient_mJ_per_K2_per_mol_of_atoms": 0.49, "density_g_per_cm3": 6.46, "volume_Å3_per_atom": 23.46, "magnetic_order": "none", "formation_energy_with_spin_orbit_eV_per_atom": -2.361, "band_gap_with_spin_orbit_eV": 0.0, "states_at_fermi_level_with_spin_orbit_per_eV_per_atom": 0.22, "dimensions_of_bonding": 3, "is_polar": false, "nearest_neighbours_Å": {"La–O": 2.37, "Sn–Sn": 3.12}, "neighbours": {"La": "4 O at 2.37 Å, 5 Sn (1 at 3.59 and 4 at 3.77 Å) and 4 La at 3.76 Å", "Sn": "4 Sn at 3.12 Å and 5 La (1 at 3.59 and 4 at 3.77 Å)", "O": "4 La at 2.37 Å [OLa₄ tetrahedron, angles 105 to 119°]"}, "lowest_mixture_of_other_formulas": [{"formula": "La2O3", "space_group": "P-3m1", "share_of_atoms": 0.556, "formation_energy_eV_per_atom": -3.683, "structure_is_from": "the Materials Project"}, {"formula": "La2Sn5", "space_group": "Cmmm", "share_of_atoms": 0.389, "formation_energy_eV_per_atom": -0.641, "structure_is_from": "the Materials Project"}, {"formula": "Sn", "share_of_atoms": 0.056}], "energy_above_that_mixture_meV_per_atom": -64}, "notes_on_the_results": {"notes": ["Through its 4 O, La shares edges with 4 La, and corners with 4 La (La–O–La 119°). That count leaves out Sn.", "The relaxed crystal is itself among the listed phases, one from Alexandria.", "No lower state came from starting with parallel spins."]}, "run_times": {"relaxation_and_ground_state": ["The learned potential PET-MAD, first guess at the structure, which DFT may not use (6 atoms): 14 s on 4 vCPUs (AMD EPYC).", "r²SCAN single point, 5 runs (6 atoms): from 6 s (216 k-points, spin-polarised, light settings) to 25 s (64 k-points, spin-polarised) on 4 vCPUs, summing to 72 s.", "r²SCAN relaxation (6 atoms, 294 k-points, 6 steps): 12 s on 4 vCPUs (AMD EPYC).", "r²SCAN single point with band energies (6 atoms, 294 k-points, bands at 160 k-points): 16 s on 4 vCPUs (Intel Xeon Platinum 8488C).", "r²SCAN single point with density of states (6 atoms, 128 k-points, 1,024-point k-mesh for the density of states): 8 s on 4 vCPUs (AMD EPYC).", "r²SCAN+SOC single point with density of states (6 atoms, 128 k-points, 1,024-point k-mesh for the density of states): 8 s on 16 vCPUs (AMD EPYC).", "Together these used 10 vCPU-minutes."]}}